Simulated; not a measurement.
{"material": "amorphous SiO₂/largely crystalline HfO₂ with an oxide layer of 75% Ce and 25% Sr", "family": "dipole layers between amorphous silica and largely crystalline hafnia", "design": {"dopant": "Sr", "codopant": "Ce", "share": 75}, "added_cations_1e14_per_cm2": {"Ce": 5.44, "Sr": 1.81}, "method": "Learned potentials made this structure. NEP89 quenched the two films, and PET-MAD relaxed them, and then, with every mass set to 25 u, melted the middle of the stack at 5000 K, held it at 3200 K for 4.5 ps, cooled it to 1400 K in 9 ps and then to 100 K, and relaxed it. r²SCAN at 500 eV (PAW, Γ point, dipole correction) then relaxed it for up to 12 steps, towards 0.12 eV/Å. Atoms tagged 0 stayed where the potentials put them, and those tagged 2 moved as one body. The undoped stacks' and crystalline oxides' values were calculated beforehand in the DFT code, with the same PAW files. A threshold shift is the vacuum step of a blank, which is the same stack with a layer of HfO₂, less this stack's.", "check_against_measurements": "This method missed its check: for six elements, differences between mean shifts were 0.32 V off, where 0.25 was allowed and predicting no change gives 0.44. That supports a large change's direction, and not its size. The other quantities are unchecked. No measured shift was compared for Ce. Measured with Sr alone, in other stacks: the most negative of five caps of unknown dose (Kirsch et al., Applied Physics Letters, 2008), whose shifts were 0.25 to 0.6 V in size (Sivasubramani et al., VLSI Symposium 2007).", "limits": "There is no silicon channel, gate metal or fixed charge, and the layer was put at the interface by hand. The potentials have no explicit long-range electrostatics. PET-MAD's energies favour large dipoles more than r²SCAN's do, so it probably exaggerates differences between layers. The slab's free faces can set its gap. The melt's height is fixed by an assumed volume for each oxide, which the added thickness mostly repeats.", "note": "This is one small glass. Its step scatters from glass to glass by 0.6 to 1.2 V, depending on the layer, so only the mean of many is a prediction. A state's shares are as the DFT code divides it among the atoms, and another division would give other shares.", "zero_of_the_shifts": "The blank only adds HfO₂ to HfO₂, which should shift nothing, yet its vacuum step lies 0.26 ± 0.05 V from that of the stack with no layer, for an unknown cause. So the zero of these shifts is unsure by about that much, and those from the blank were mostly more negative than the measured ones.", "threshold_shift_of_all_cells_V": {"mean": -0.599, "standard_error": 0.063, "cells": 122, "mean_from_the_stack_with_no_layer": -0.347}, "r2SCAN": {"vacuum_step_hafnia_less_silica_eV": -1.916, "slab_gap_eV": 0.277, "highest_filled_state_shares": {"Si": 0.04, "O": 0.93, "Hf": 0.0, "Ce": 0.0, "Sr": 0.03}, "lowest_empty_state_shares": {"Si": 0.0, "O": 0.05, "Hf": 0.0, "Ce": 0.94, "Sr": 0.0}, "threshold_shift_V": 0.39, "largest_force_left_eV_per_angstrom": 0.083, "dopants": {"Ce": {"effective_coordination_number": 4.96, "oxygen_bond_angstrom": 2.246, "share_of_its_oxygens_on_Si": 0.65, "share_of_its_oxygens_on_Hf": 0.42}, "Sr": {"effective_coordination_number": 5.03, "oxygen_bond_angstrom": 2.518, "share_of_its_oxygens_on_Si": 0.67, "share_of_its_oxygens_on_Hf": 0.42}}, "Si_O_Si_bridges": 38, "oxygens_on_one_Si": 20, "O_O_bonds": 0}, "structure_from_the_learned_potentials": {"cell_angstrom": [10.5, 10.5, 30.0], "elements": "Si Si O O Si O Si O Si Si O O O O O O Si O O Si O O Si O O O O O Si O O O O Si O O Si Si O O Si O Si Si O O Si Si O O O O O O Si O O O O O O O Si O O Si O Si Si O O Si O O O Hf Hf O Hf Hf O Hf Hf O O O O O O Hf O O O O O O O O O Hf Hf O O O Hf Hf O O O Hf O O O O Hf O Hf O O Hf Hf O Hf Hf Hf Hf O O O O O Hf O Hf O O O O O Hf O O O Hf O Ce O O Ce Ce O O O O Ce O O O O Sr O Ce Ce O Sr O", "tags": "1010111100011110001000011011000000011001111000111010100111000110000100011122122211121221221112212221211211121222212111221211212111222211212111221111111111111111111111", "positions_angstrom": [[0.92, 2.187, 12.641], [3.743, 7.962, 6.442], [9.174, 9.719, 13.501], [6.683, 7.696, 8.337], [6.069, 7.914, 16.652], [1.231, 7.758, 9.806], [6.604, 1.958, 15.073], [2.689, 5.617, 9.471], [7.82, 4.75, 7.495], [2.595, 2.684, 7.771], [5.491, 1.182, 6.608], [5.475, 5.807, 14.068], [3.81, 7.923, 14.145], [8.553, 0.216, 18.66], [6.227, 9.617, 10.348], [7.615, 5.301, 9.013], [2.109, 6.927, 8.751], [10.08, 1.79, 8.608], [6.148, 6.909, 10.704], [6.416, 6.373, 9.221], [4.412, 10.348, 8.57], [3.906, 3.559, 8.09], [4.159, 0.345, 7.034], [1.585, 6.079, 14.499], [0.862, 3.788, 12.797], [9.396, 4.462, 7.331], [5.53, 3.021, 14.508], [4.427, 0.778, 11.154], [6.806, 7.455, 6.725], [1.114, 6.364, 7.619], [6.284, 1.548, 9.105], [2.072, 2.208, 9.207], [2.573, 7.153, 5.59], [4.028, 4.717, 9.211], [5.128, 5.672, 8.558], [0.442, 1.669, 11.174], [0.012, 8.803, 9.606], [6.64, 1.864, 7.539], [7.368, 5.939, 6.469], [5.922, 8.364, 12.722], [9.882, 5.334, 16.929], [0.933, 5.798, 17.316], [9.131, 0.652, 14.244], [9.496, 8.738, 6.797], [3.752, 9.564, 6.142], [1.523, 3.654, 7.098], [5.572, 8.36, 11.138], [0.753, 1.341, 9.622], [4.486, 4.134, 10.604], [0.493, 5.216, 5.402], [5.734, 7.618, 19.163], [6.892, 3.44, 7.262], [8.8, 4.938, 18.128], [9.544, 8.254, 8.358], [1.056, 6.641, 6.027], [9.711, 8.903, 11.007], [0.806, 10.227, 9.416], [3.348, 10.456, 15.235], [3.296, 7.754, 8.006], [2.926, 1.389, 6.881], [8.011, 1.134, 7.142], [9.476, 0.498, 15.841], [5.365, 7.424, 13.946], [10.473, 7.84, 5.845], [5.292, 7.533, 6.109], [9.605, 1.288, 7.114], [10.063, 10.273, 6.732], [5.319, 0.401, 9.831], [0.107, 3.94, 6.394], [7.954, 8.522, 6.255], [10.096, 2.412, 6.005], [10.167, 8.776, 12.573], [0.285, 7.744, 18.942], [1.366, 9.104, 16.871], [1.922, 4.049, 22.781], [8.642, 0.548, 24.163], [1.673, 9.192, 19.048], [4.64, 7.554, 22.588], [3.395, 0.55, 24.173], [6.056, 2.3, 23.062], [3.01, 0.702, 17.868], [9.688, 0.558, 20.427], [1.788, 2.308, 19.065], [9.892, 4.052, 22.577], [0.541, 2.27, 20.95], [9.891, 0.551, 22.581], [4.691, 2.304, 24.539], [5.787, 9.387, 20.993], [4.641, 0.554, 22.585], [0.808, 5.8, 23.063], [0.561, 9.294, 20.914], [3.776, 5.513, 16.378], [0.652, 0.51, 19.034], [9.89, 7.551, 22.578], [1.921, 7.552, 22.783], [0.912, 2.181, 17.088], [9.939, 2.303, 24.537], [7.499, 9.301, 24.587], [7.498, 5.796, 24.592], [4.272, 7.561, 20.46], [6.056, 9.3, 23.065], [5.56, 0.31, 18.787], [8.494, 5.74, 20.628], [2.248, 2.3, 24.598], [9.586, 7.602, 20.504], [7.07, 9.382, 19.337], [8.214, 7.681, 18.964], [2.249, 9.301, 24.597], [0.5, 3.908, 19.024], [3.393, 7.55, 24.174], [7.17, 0.55, 22.771], [4.641, 4.058, 22.587], [1.921, 0.55, 22.784], [8.744, 2.452, 19.798], [0.808, 2.3, 23.066], [5.741, 2.327, 20.947], [7.013, 5.939, 19.174], [4.494, 8.379, 16.849], [9.94, 9.296, 24.537], [8.645, 7.547, 24.164], [9.674, 4.083, 20.495], [7.498, 2.298, 24.586], [4.575, 0.639, 20.518], [4.66, 10.402, 16.971], [0.807, 9.3, 23.066], [1.815, 5.654, 19.207], [7.171, 4.05, 22.772], [2.842, 7.418, 18.8], [9.883, 4.013, 15.951], [6.852, 9.176, 17.254], [7.168, 7.548, 22.779], [3.393, 4.05, 24.174], [9.94, 5.798, 24.534], [8.644, 4.048, 24.162], [0.566, 5.821, 20.863], [6.368, 8.016, 15.082], [4.69, 5.801, 24.549], [9.437, 6.494, 15.874], [2.248, 5.801, 24.594], [4.569, 4.019, 20.313], [3.288, 9.438, 20.309], [8.51, 9.38, 20.836], [4.692, 9.303, 24.543], [6.054, 5.798, 23.07], [7.755, 1.473, 14.026], [1.547, 0.665, 15.838], [10.399, 1.545, 13.76], [5.833, 5.724, 20.909], [9.092, 2.306, 17.504], [5.562, 4.644, 16.142], [1.202, 9.315, 12.828], [3.338, 5.746, 20.647], [2.368, 1.599, 13.096], [5.865, 0.697, 15.693], [2.536, 7.223, 16.005], [9.935, 7.232, 12.991], [3.014, 4.018, 18.833], [3.263, 2.134, 20.426], [5.774, 4.374, 18.668], [9.31, 8.695, 16.886], [6.562, 6.425, 17.068], [3.284, 9.92, 12.616], [10.292, 5.392, 13.966], [7.276, 2.787, 16.34], [3.966, 3.686, 12.692], [3.944, 8.537, 11.148]]}, "structure_after_r2SCAN": {"cell_angstrom": [10.5, 10.5, 30.0], "elements": "Si Si O O Si O Si O Si Si O O O O O O Si O O Si O O Si O O O O O Si O O O O Si O O Si Si O O Si O Si Si O O Si Si O O O O O O Si O O O O O O O Si O O Si O Si Si O O Si O O O Hf Hf O Hf Hf O Hf Hf O O O O O O Hf O O O O O O O O O Hf Hf O O O Hf Hf O O O Hf O O O O Hf O Hf O O Hf Hf O Hf Hf Hf Hf O O O O O Hf O Hf O O O O O Hf O O O Hf O Ce O O Ce Ce O O O O Ce O O O O Sr O Ce Ce O Sr O", "tags": "1010111100011110001000011011000000011001111000111010100111000110000100011122122211121221221112212221211211121222212111221211212111222211212111221111111111111111111111", "positions_angstrom": [[1.015, 2.303, 12.533], [3.743, 7.962, 6.442], [9.218, 9.946, 13.409], [6.683, 7.696, 8.337], [6.134, 8.056, 16.585], [1.224, 7.752, 9.813], [6.664, 2.2, 14.882], [2.689, 5.62, 9.476], [7.82, 4.75, 7.495], [2.595, 2.684, 7.771], [5.491, 1.182, 6.608], [5.465, 5.943, 13.974], [3.866, 8.062, 14.037], [8.741, 0.396, 18.469], [6.277, 9.626, 10.283], [7.615, 5.301, 9.013], [2.109, 6.927, 8.751], [10.08, 1.79, 8.608], [6.178, 6.912, 10.71], [6.416, 6.373, 9.221], [4.412, 10.348, 8.57], [3.906, 3.559, 8.09], [4.159, 0.345, 7.034], [1.82, 6.063, 14.286], [1.033, 3.915, 12.546], [9.396, 4.462, 7.331], [5.488, 3.206, 14.417], [4.466, 0.766, 11.118], [6.806, 7.455, 6.725], [1.114, 6.364, 7.619], [6.284, 1.548, 9.105], [2.072, 2.208, 9.207], [2.573, 7.153, 5.59], [4.028, 4.717, 9.211], [5.128, 5.672, 8.558], [0.513, 1.618, 11.153], [0.042, 8.827, 9.565], [6.64, 1.864, 7.539], [7.368, 5.939, 6.469], [6.009, 8.47, 12.65], [10.074, 5.535, 16.718], [1.13, 5.947, 17.128], [9.163, 0.904, 14.101], [9.496, 8.738, 6.797], [3.752, 9.564, 6.142], [1.523, 3.654, 7.098], [5.616, 8.386, 11.082], [0.774, 1.321, 9.583], [4.464, 4.151, 10.622], [0.493, 5.216, 5.402], [5.862, 7.779, 18.924], [6.892, 3.44, 7.262], [8.994, 5.121, 17.902], [9.544, 8.254, 8.358], [1.056, 6.641, 6.027], [9.757, 9.054, 10.964], [0.874, 10.221, 9.324], [3.493, 10.578, 15.03], [3.296, 7.754, 8.006], [2.926, 1.389, 6.881], [8.011, 1.134, 7.142], [9.472, 0.75, 15.699], [5.424, 7.558, 13.866], [10.473, 7.84, 5.845], [5.292, 7.533, 6.109], [9.605, 1.288, 7.114], [10.063, 10.273, 6.732], [5.351, 0.391, 9.79], [0.107, 3.94, 6.394], [7.954, 8.522, 6.255], [10.096, 2.412, 6.005], [10.228, 8.978, 12.523], [0.37, 7.923, 18.702], [1.524, 9.35, 16.694], [2.104, 4.213, 22.586], [8.824, 0.712, 23.968], [1.784, 9.301, 18.873], [4.822, 7.718, 22.393], [3.577, 0.714, 23.978], [6.238, 2.464, 22.868], [3.215, 1.167, 17.477], [9.9, 0.726, 20.225], [1.991, 2.474, 18.836], [10.074, 4.216, 22.382], [0.709, 2.438, 20.753], [10.073, 0.715, 22.386], [4.873, 2.467, 24.344], [5.95, 9.533, 20.79], [4.823, 0.718, 22.39], [0.99, 5.964, 22.868], [0.73, 9.426, 20.717], [3.89, 5.803, 16.349], [0.897, 0.672, 18.86], [10.072, 7.715, 22.383], [2.103, 7.716, 22.588], [0.917, 2.347, 16.896], [10.121, 2.467, 24.342], [7.681, 9.465, 24.392], [7.68, 5.96, 24.397], [4.434, 7.743, 20.258], [6.238, 9.464, 22.87], [5.688, 0.474, 18.59], [8.683, 5.887, 20.424], [2.43, 2.464, 24.403], [9.736, 7.766, 20.314], [7.234, 9.575, 19.152], [8.336, 7.855, 18.801], [2.431, 9.465, 24.402], [0.723, 4.083, 18.836], [3.575, 7.714, 23.98], [7.352, 0.714, 22.576], [4.823, 4.222, 22.392], [2.103, 0.714, 22.59], [8.957, 2.643, 19.554], [0.99, 2.464, 22.871], [5.921, 2.489, 20.746], [7.196, 6.103, 18.993], [4.567, 8.568, 16.725], [10.122, 9.46, 24.342], [8.826, 7.71, 23.969], [9.898, 4.254, 20.314], [7.679, 2.462, 24.391], [4.744, 0.8, 20.346], [4.791, 10.602, 16.767], [0.989, 9.463, 22.871], [2.033, 5.774, 19.024], [7.353, 4.214, 22.578], [2.961, 7.577, 18.649], [10.042, 4.239, 15.704], [6.979, 9.327, 17.088], [7.349, 7.712, 22.584], [3.575, 4.214, 23.979], [10.122, 5.961, 24.339], [8.826, 4.211, 23.967], [0.755, 5.992, 20.658], [6.409, 8.141, 15.001], [4.872, 5.965, 24.354], [9.692, 6.736, 15.689], [2.43, 5.965, 24.399], [4.764, 4.168, 20.133], [3.458, 9.634, 20.049], [8.686, 9.568, 20.638], [4.874, 9.467, 24.348], [6.236, 5.962, 22.875], [7.795, 1.73, 13.804], [1.711, 0.897, 15.605], [10.427, 1.822, 13.665], [6.021, 5.888, 20.703], [9.205, 2.5, 17.303], [5.623, 4.79, 16.081], [1.244, 9.509, 12.838], [3.531, 5.898, 20.455], [2.408, 1.723, 13.137], [6.043, 0.895, 15.543], [2.594, 7.398, 15.824], [10.044, 7.437, 12.973], [3.244, 4.164, 18.626], [3.429, 2.278, 20.221], [5.974, 4.504, 18.473], [9.412, 8.914, 16.674], [6.701, 6.559, 16.911], [3.373, 10.037, 12.545], [10.45, 5.516, 13.752], [7.385, 3.068, 16.094], [3.812, 4.247, 12.735], [3.993, 8.549, 11.124]]}, "run_times": ["melt and quench of 2 cells with the learned potential PET-MAD, 64 runs (166 atoms): 2,033 to 5,588 s each on 4 vCPUs (AMD EPYC, Intel Xeon).", "r²SCAN relaxation, 128 runs (166 atoms): 487 to 14,001 s each on 16 vCPUs (AMD EPYC, Intel Xeon).", "HSE06 single point, 4 runs (166 atoms): 531 to 1,068 s each on 16 vCPUs (AMD EPYC, Intel Xeon)."]}